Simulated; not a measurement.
{"formula": "Ca2TiNbO6", "space_group": "P2_1/m", "property": "orbital make-up of the electronic states", "method": {"name": "r²SCAN+U (U = 1.4 eV on Ti), with Löwdin's projections of the states", "program": "our DFT code", "known_error": "In our tests on eleven compounds of Cr to Ni, VASP's U, which acts on other orbitals than our DFT code's, gave the d states 1 to 9 points more of the valence edge, in one made the lowest empty state another band's, and moved the d states' centre up by up to 0.4 eV and the anion's p down by up to 0.6 in the five where those were compared, while another choice of orbitals often changes a share by 10 to 60% of itself."}, "notes": ["Our DFT code projects the states on free atoms' orbitals, made orthogonal by Löwdin's method, and our own script averages over energy, so counts and shares are approximate.", "A shell's centre is the mean energy of the middle 80% of its filled states, over all its element's atoms, and its marks are the means around their 10% and 90% points. Its count includes its share of the bonds, so a formally empty shell has one too.", "What a shell has below the lowest energy that is counted, as in the 2s bands of N, O and F, is left out, so its count can be short.", "Energies are from the valence-band top, and states are counted down to −12 eV. A shell may have gaps between its marks, so its centre is a mean and needn't be a level. Weight in a distant band can pull a mark far out, and the centre too.", "The U lowers the filled states of the shell that it acts on and raises the empty ones, so these figures depend on its size.", "The shares of the highest filled and the lowest empty state are means over any states that are degenerate with them. Those within 0.3 eV can differ, since a flatter band nearby can outweigh that state.", "The rest of the states lies in shells that aren't named, such as most elements' outer s, or in no orbital, as between the atoms. Most metals' empty p shells aren't projected on, so their neighbours' counts and shares take in part of that weight.", "The empty d shell of Ca is projected on for the shares, and not for the counts.", "The d shell of Ca is wide enough to take in part of the neighbours' states, so its weight in the filled states can be too high.", "The remaining notes are on the crystal's structure and ground state.", "r²SCAN+U can choose the wrong magnetic order, or give one to a crystal that really has none.", "A U can give moments to a compound with one d electron that really has none, as it does the metal SrVO₃, and VO₂, whose ions really pair."], "caution": "The crystal's structure or ground state is in some doubt; see the notes after the results.", "values": {"filled_shells": {"Ti 3d": {"electrons_per_atom": 2.1, "centre_eV": -3.59, "lower_mark_eV": -6.5, "upper_mark_eV": -0.1}, "Nb 4d": {"electrons_per_atom": 2.6, "centre_eV": -6.5, "lower_mark_eV": -7.5, "upper_mark_eV": -4.1}, "O 2p": {"electrons_per_atom": 5.1, "centre_eV": -4.89, "lower_mark_eV": -6.9, "upper_mark_eV": -3.4}}, "shares_within_0.3_eV_of_the_valence_band_top_percent": {"Ti 3d": 73, "O 2p": 16, "Nb 4d": 8, "Ca 3d": 2, "the rest": 1}, "shares_within_0.3_eV_of_the_conduction_band_bottom_percent": {"Nb 4d": 59, "Ti 3d": 25, "O 2p": 12, "Ca 3d": 3, "the rest": 1}, "shares_of_the_highest_filled_state_percent": {"Ti 3d": 76, "O 2p": 19, "Ca 3d": 2, "Nb 4d": 2, "the rest": 2}, "shares_of_the_lowest_empty_state_percent": {"Nb 4d": 59, "Ti 3d": 29, "O 2p": 8, "Ca 3d": 4, "the rest": 1}}, "structure": {"cell": {"a": 5.468, "b": 7.71, "c": 5.642, "beta": 90.23}, "sites": [["Ca", "2e", 0.014, 0.25, 0.4393], ["Ca", "2e", 0.4852, 0.25, 0.9535], ["Ti", "2a", 0, 0, 0], ["Nb", "2d", 0.5, 0, 0.5], ["O", "2e", 0.5978, 0.25, 0.5305], ["O", "2e", 0.9077, 0.25, 0.0247], ["O", "4f", 0.2112, 0.0489, 0.6985], ["O", "4f", 0.3037, 0.0509, 0.2135]], "relaxed_in": "r²SCAN+U (U = 1.4 eV on Ti)", "starting_structure": "a calculated one from the Open Quantum Materials Database"}, "ground_state": {"method": "r²SCAN+U", "program": "our DFT code", "energy_above_hull_meV_per_atom": 12, "magnetic_order": "antiferromagnetic"}, "notes_on_the_results": {"notes": ["The remaining notes are on the crystal's structure and ground state.", "The electrons with a U may settle in several states, and this is the lowest that a search found in this cell."]}, "run_times": {"this_property": ["Our DFT code, r²SCAN+U single point with density of states, 2 runs (40 atoms, 72 k-points, 400-point k-mesh for the density of states, spin-polarised): 2.6 to 3.1 min each on 16 vCPUs (AMD EPYC).", "Of these, the runs added for the analysis of the shells (methods run: r²SCAN+U) used 41 vCPU-minutes.", "Of these, the runs added for the analysis of the band edges (methods run: r²SCAN+U) used 49 vCPU-minutes.", "A calculation may also rest on runs that weren't added for it."]}}